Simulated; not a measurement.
{"title": "OH• breaking the Si–Si chain bond of (*Si)(*SiH)₂Si(OH), on Si(110), with one H on each top Si atom", "sort": "a radical's attack on a chain bond", "process": "chemical etching, by neutral molecules or atoms in a vacuum, with no ions, light or solvent", "equation": "(*Si)(*SiH)₂Si(OH) + OH(g) → Si49–O86–Si58, with the radical bridging the two atoms whose bond has parted", "notation": "A star marks an atom that is bound to the rest of the solid, a dot a dangling bond, and (g) one molecule or atom in the gas.", "surface": "Si(110), with one H on each top Si atom. On the reacting Si atom, OH took the place of H.", "molecules": ["OH, hydroxyl radical"], "series": [{"series": "A radical breaks one of a surface atom's bonds (the etchant: OH; the surface: Si(110), with one H on each top Si atom; the site: 1; the atom's end groups: (OH); the atom's bonds to the solid: 3; the atom that the radical attacks: the reacting one; the kind of bond: one to the solid)", "what_changes": "the bond", "here": "to *SiH (a chain bond)"}, {"series": "A radical breaks one of a surface atom's bonds (the etchant: OH; the atom's end groups: (OH); the atom's bonds to the solid: 3; the atom that the radical attacks: the reacting one; the kind of bond: one to the solid)", "what_changes": "the surface and its site, and where an atom has unlike bonds the one that breaks", "here": "Si(110), with one H on each top Si atom; site 1; (*Si)(*SiH)₂Si(OH); bond to *SiH (a chain bond)"}, {"series": "A radical breaks one of a surface atom's bonds (the etchant: OH; the surface: Si(110), with one H on each top Si atom; the site: 1; the atom's end groups at first: (OH); the atom that the radical attacks: the reacting one; the kind of bond: one to the solid; the earlier steps' gas: H₂O)", "what_changes": "the number of earlier steps on that atom, and where an atom has unlike bonds the one that breaks", "here": "0, (*Si)(*SiH)₂Si(OH), bond to *SiH (a chain bond)"}], "method": {"slab": "The slab was cut from the bulk crystal, with 5 atomic layers and an H-capped back. The lowest layer and its H are held. For this record DFT relaxed all but the 24 held atoms of the slab's 85 (Si₆₀H₂₄O), in a periodic cell of 11.53 by 10.87 Å at 90° (1.25 nm²) that is 25 Å high.", "dft": "Plane-wave PAW DFT, with a cutoff of 540 eV (around which the plane waves fade out), a 2×2 mesh of k-points shifted from Γ by 0.5 and 0.5 of a step, Gaussian smearing of 0.01 eV and a dipole correction. Each gas is one molecule in a box, at the same cutoff. Structures were converged on r²SCAN+rVV10's own forces, to 0.03 eV/Å unless a doubt says otherwise, by our optimiser, in which a learned potential only chooses the next point. Each energy is then a single point with a search for lower electronic states, magnetic ones included. The values in HSE06-D3(BJ), rev-vdW-DF2 and RPBE are such single points on r²SCAN+rVV10's structures, and not those methods' own minima or saddles. RPBE has no dispersion term, so can put a state that dispersion binds, as it does a large adsorbed molecule, far too high.", "search": "Paths were searched with the potential PET-MAD (PET-MAD-S 1.6, learned from r²SCAN without spin), with D3(BJ) added. From 2 choices of reacting atoms it relaxed 112 poses with the bonds half made, tried to climb from 21 of them to saddles, and drove the bonds from 26 other starts, and found 5 paths, repeats included. 3 of the lowest paths were then tried in DFT. The record gives one that runs downhill from the gas if there is one, and otherwise the lowest, preferring those without side reactions. A lower path, or another reaction altogether, may exist. Any barrier between the gas and the path's start wasn't searched for in DFT. Beside those counts, a second search from 38 new starts, with another learned potential, offered DFT no further path. Paths that begin after some other reaction were refused. That was so for 22 of the first search's tries, so another reaction may come first. The lowest product was also sought by a second search, from new starts. Products with no other broken bond were also sought from every side of the bond. In a further try DFT led the etchant to the bond along 5 open lines, which PET-MAD had helped to choose. On a line, one of the etchant's atoms was held near points 0.2 Å apart while the rest relaxed roughly, and was then let go. Saddles were sought freely from the humps of any line that ended as asked. Of 5 starts, 1 gave the step's new bonds with no other change, and 4 took the etchant to another atom or bond. That gave no whole path that could be used.", "clusters": "A value “on a cluster” is the slab's in HSE06-D3(BJ), plus the named method's less HSE06-D3(BJ)'s on H15O2Si6, which is cut from each structure around the reacting atoms, with H on its 10 cut bonds. A gas is its own cluster. Those runs are the DFT code's, all-electron and scalar-relativistic, with the functionals in x2c-TZVPPall with added diffuse functions, and with no counterpoise correction. CCSD(T) is on restricted Hartree–Fock orbitals, with a frozen core and frozen natural orbitals, in x2c-TZVPPall, and MP2 adds the step to x2c-QZVPPall with diffuse functions, without extrapolating. Whatever the cluster leaves out, such as most of a molecule's binding by dispersion, stays the hybrid's. As a test of the cut, the change from r²SCAN+rVV10 to HSE06-D3(BJ) in the reaction energy differs by 0.00 eV between cluster and slab, or 0% of that value.", "zero_point_terms": "They are harmonic, from the vibrations of 13 atoms at and around the reacting bonds, with all the others held.", "warnings": "The optimiser's points go through the program's interface for dynamics, which can warn of a trajectory's energy whenever the search jumps to an unrelated structure. A real change of electronic state at a given structure shows against its single point, and is then listed as a doubt."}, "known_errors": ["For five abstractions of H from silanes and germane by H or Br atoms in the gas, whose measured activation energies are 0.03 to 0.22 eV, r²SCAN+rVV10 and HSE06-D3(BJ) gave no barrier, and CCSD(T) on r²SCAN+rVV10's paths was 67% too low, so all missed our mark. The highest step of one atom's removal didn't predict the measured activation energies of eight whole etches of Si and SiO₂, and missed our mark. Three of those, all by halogens or their atoms, had a stage for which no path to a stable product was found, and the other five were off by 0.8 eV on average (about 80%).", "In a random 44 steps with a whole barrier, a harder search from another seed moved that by a mean 0.04 eV (3%), and lowered no highest saddle by over 0.05 eV, but in two it found only a barrier 0.3 or 0.5 eV (5 or 48%) higher. Of eight with a partial or stray path, it lowered one by 1.05 eV (75% of those barriers' mean). Of 11 with no barrier, it gave a saddle in one. ", "Energies are electronic ones, extrapolated to no smearing, with no zero-point, thermal or entropy terms and no spin–orbit coupling. They hold for this slab and coverage, and the slab's size wasn't varied for this case."], "doubts": ["Semilocal DFT spreads an unpaired electron too widely, which usually lowers a radical's barriers, and can remove them.", "Some of these results are doubtful; see the notes after them."], "reacting_bonds": {"mechanism_searched": "The radical binds to the reacting Si atom, and the bond parts. An attack on the bond's other atom is another step.", "site_and_mechanism": "directly", "bonds_to_form": ["Si49–O86"], "bonds_to_break": ["Si49–Si58"]}, "outcome": "No saddle was found, and the barrier is unknown. The path's start and end are nearly one structure, at -2.11 eV from the reactants apart, and the way there wasn't calculated.", "values": [{"quantity": "barrier", "definition": "No saddle was found, in r²SCAN+rVV10. The other methods didn't test that.", "eV": null}, {"quantity": "reaction energy", "definition": "The energy of the path's end less that of the reactants apart. It's negative where the step releases energy. The product is the minimum in which this path ends, and may not be the lowest.", "eV": {"r²SCAN+rVV10": -2.11, "CCSD(T) on a cluster": -1.9, "HSE06-D3(BJ)": -1.94, "rev-vdW-DF2": -2.18, "RPBE": -1.52, "ωB97M-V on a cluster": -2.0}, "agreement": "The slab's 3 methods with dispersion agree on the sign, and span 0.24 eV, or 11% of r²SCAN+rVV10's value. RPBE, without dispersion, has the same sign as r²SCAN+rVV10.", "zero_point_term_to_add_eV": {"r²SCAN+rVV10": 0.15}}], "states": {"about": "All of these are r²SCAN+rVV10's, unless a key names another method. An atom's number is its place in the cell, and a bonded neighbour is any atom within about 1.3 times the sum of the covalent radii, which at a saddle can be a mere contact. Energies count from the surface before the step, with any arriving gas far away. Stiff vibrations are the harmonic ones above 1300 cm⁻¹, of the atoms around the reacting bonds alone. Bader's charges are left out where their basins were doubtful, and on a slab with covalent bonds between like atoms, where their signs can mislead. Löwdin's are on another scale, and are too positive by the electrons that their orbitals miss, as their mean shows. Atoms' moments are Hirshfeld's. A slab's gap and edges are those of the whole thin slab at its k-points, surface states and underside included, so they aren't the material's own. Those points omit Γ, so they can overstate even the slab's gap, and serve only to compare states. Where a molecule has no bound empty level, its LUMO is a state of its box. The dipole is the whole cell's, and is positive where its positive end is on top.", "in_order": [{"state": "the surface before the step", "is": "a minimum", "lengths_Å": {"Si49–Si58": 2.35}, "stiff_vibrations_per_cm": [2146, 2149, 2155, 3780], "bonded_neighbours_Å": {"Si49": "O84 1.66, Si58 2.35, Si56 2.35, Si46 2.36", "Si58": "H81 1.50, Si51 2.35, Si49 2.35, Si40 2.35"}, "loewdin_charges_e": {"Si49": 0.63, "Si58": 0.12, "mean of all atoms": 0.04}, "gap_eV": {"r²SCAN+rVV10": 2.06, "HSE06-D3(BJ)": 2.5}, "band_edges_from_the_vacuum_eV": {"r²SCAN+rVV10": {"highest_filled": -5.37, "lowest_empty": -3.3}, "HSE06-D3(BJ)": {"highest_filled": -5.61, "lowest_empty": -3.11}}, "dipole_e_Å": -0.05}, {"state": "the arriving gas", "is": "a molecule of HO", "stiff_vibrations_per_cm": [3717], "bonded_neighbours_Å": {"O86": "H87 0.97"}, "loewdin_charges_e": {"O86": -0.36, "mean of all atoms": 0.04}, "moments_muB": {"molecule": 1.0, "O86": 0.96}, "homo_lumo_gap_eV": {"r²SCAN+rVV10": 2.34, "HSE06-D3(BJ)": 4.1}}, {"state": "the path's end", "is": "a minimum", "energy_eV": -2.11, "lengths_Å": {"Si49–O86": 1.75, "Si49–Si58": 2.86}, "stiff_vibrations_per_cm": [2111, 2147, 2157, 3587, 3663], "bonded_neighbours_Å": {"Si49": "O84 1.66, O86 1.75, Si56 2.32, Si46 2.37", "Si58": "H81 1.49, O86 1.90, Si51 2.32, Si40 2.35", "O86": "H87 0.97, Si49 1.75, Si58 1.90"}, "loewdin_charges_e": {"Si49": 0.94, "Si58": 0.37, "O86": -0.68, "mean of all atoms": 0.04}, "moments_muB": {"cell": 1.0, "Si58": 0.27, "Si49": 0.13}, "gap_eV": {"r²SCAN+rVV10": 0.69, "HSE06-D3(BJ)": 0.95}, "dipole_e_Å": 0.12, "other_bonds_since_the_reactants": "Si58–O86 formed"}]}, "structures": {"about": "Positions in Å of the reacting groups and the atoms that hold them, with the vacuum along +z. The minima and saddles are r²SCAN+rVV10's. The slab is periodic in its plane, so two bonded atoms may be printed a cell apart.", "the path's end": "Si40 7.69 6.79 12.95; Si46 5.78 2.74 13.04; Si49 5.48 3.89 15.09; Si51 9.63 4.09 14.83; Si56 3.80 5.48 14.88; Si58 7.81 5.54 14.94; H81 8.08 6.59 15.96; O84 5.10 2.76 16.24; O86 6.73 4.54 16.13; H87 7.09 3.94 16.81"}, "notes_on_the_results": {"doubts": ["The single point of the lowest product has a force of 0.12 eV/Å, where the run that made its structure had 0.01.", "Another proposed path, which might be lower, came to nothing in DFT. The etchant had already reacted where the path began.", "One of the potential's lowest adsorbed complexes reacted as DFT relaxed it, by this step or another, so there may be a way with no barrier."]}, "run_times": ["relaxations with the learned potential PET-MAD and D3(BJ) (85 atoms): 78 s on 8 vCPUs (AMD EPYC).", "r²SCAN+rVV10 relaxation, with the learned potential PET-MAD choosing the steps, 9 runs (85 to 87 atoms): 46 to 856 s each on 16 vCPUs (AMD EPYC, Intel Xeon).", "r²SCAN+rVV10 single point, with a search for lower electronic states, 10 runs (85 to 87 atoms): 62 to 236 s each on 16 vCPUs (AMD EPYC, Intel Xeon, Intel Xeon 6975P-C).", "search for the step's paths with the learned potential PET-MAD and D3(BJ) (87 atoms): 3,905 s on 16 vCPUs (AMD EPYC).", "starts for a second search with the learned potential PET-MAD and D3(BJ) (87 atoms): 220 s on 8 vCPUs (Intel Xeon).", "searches for saddles and their ends with a learned potential, and not DFT (87 atoms): 218 s on one shared H100.", "r²SCAN+rVV10 relaxation of a molecule in the DFT code, with the learned potential PET-MAD choosing the steps (2 atoms): 37 s on 8 vCPUs (AMD EPYC).", "r²SCAN+rVV10 single point of a molecule in the DFT code, with a search for lower electronic states (2 atoms): 32 s on 8 vCPUs (Intel Xeon).", "r²SCAN+rVV10 search for saddles and their ends in the DFT code, with the learned potential PET-MAD choosing the steps (87 atoms): 19,085 s on 16 vCPUs (Intel Xeon).", "search for the lowest product with the learned potential PET-MAD and D3(BJ) (87 atoms): 244 s on 16 vCPUs (Intel Xeon).", "first guesses at the step's saddles with the learned potential PET-MAD and D3(BJ) (87 atoms): 282 s on 16 vCPUs (AMD EPYC).", "relaxations with a learned potential, and not DFT (87 atoms): 39 s on one shared H100.", "checks of the proposed structures with the learned potential PET-MAD and D3(BJ) (87 atoms): 17 s on 8 vCPUs (Intel Xeon).", "rev-vdW-DF2 single point, with a search for lower electronic states, 3 runs (85 to 87 atoms): 62 to 98 s each on 16 vCPUs (AMD EPYC).", "RPBE single point, with a search for lower electronic states, 3 runs (85 to 87 atoms): 58 to 71 s each on 16 vCPUs (AMD EPYC, Intel Xeon).", "HSE06-D3(BJ) single point, with a search for lower electronic states, 3 runs (85 to 87 atoms): 15 to 19 s each on one H100.", "rev-vdW-DF2 single point of a molecule in the DFT code, with a search for lower electronic states (2 atoms): 16 s on 8 vCPUs (AMD EPYC).", "RPBE single point of a molecule in the DFT code, with a search for lower electronic states (2 atoms): 13 s on 8 vCPUs (Intel Xeon).", "HSE06-D3(BJ) single point of a molecule in the DFT code, with a search for lower electronic states (2 atoms): 14 s on 8 vCPUs (Intel Xeon).", "r²SCAN+rVV10 force constants by finite differences in the DFT code, 2 runs (85 to 87 atoms): 920 to 1,798 s each on 16 vCPUs (Intel Xeon).", "r²SCAN+rVV10 force constants by finite differences in the DFT code (2 atoms): 70 s on 8 vCPUs (AMD EPYC).", "search for open lines to the bond with the learned potential PET-MAD and D3(BJ) (87 atoms): 554 s on 16 vCPUs (Intel Xeon).", "r²SCAN+rVV10 search for a direct attack in the DFT code, with the learned potential PET-MAD choosing the steps, 5 runs (87 atoms): 884 to 3,561 s each on 16 vCPUs (AMD EPYC, Intel Xeon).", "search for an intact product with the learned potential PET-MAD and D3(BJ) (87 atoms): 493 s on 16 vCPUs (AMD EPYC).", "single points of a molecule or a capped cluster in HSE06-D3(BJ), ωB97M-V, r²SCAN+rVV10, in a triple-zeta basis, in the DFT code, 3 runs (2 to 23 atoms): 5 to 64 s each on 8 vCPUs (AMD EPYC, Intel Xeon).", "CCSD(T) of a molecule or a capped cluster in a triple-zeta basis, with MP2 in a quadruple-zeta one, in the DFT code, 2 runs (21 to 23 atoms): 157 to 1,204 s each on 16 vCPUs (Intel Xeon).", "CCSD(T) of a molecule or a capped cluster in a triple-zeta basis, with MP2 in a quadruple-zeta one, in the DFT code (2 atoms): 11 s on 8 vCPUs (Intel Xeon)."]}